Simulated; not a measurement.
{"formula": "Ru2GaAl", "space_group": "P4/mmm", "property": "optical response and colour of a metal", "method": {"name": "r²SCAN", "program": "dft", "known_error": "In our tests on 21 metals, its reflectance near 633 nm missed the measured one by 4 percentage points in the median, but by 19 to 28 in copper, TiN and AuAl₂, and in an earlier test by 38 in VN."}, "notes": ["The spectrum is that of independent particles, without local fields or spin–orbit coupling. The free electrons' damping isn't calculated, but taken as 0.1 eV. The transitions between bands are smeared by 0.1 eV, and their lifetimes, which would smooth peaks and dips, are left out.", "A reflectance is a flat surface's at normal incidence, and the colour is that of its mirror reflection in daylight. They and ε are means over polarisations. The film is free-standing and has that mean ε, and the sunlight is AM1.5G. The sphere is far smaller than the wavelength, and a value for a range is a mean over photon energy. The dip is the lowest clear local minimum from 390 to 750 nm, and its place is only rough.", "The lowest plasmon is taken as the first energy at which ε₁ rises through zero with an ε₂ under 2, or under 5 if that zero is sharp. The strongest peak of energy loss can lie far higher."], "structure": {"cell": {"a": 4.226, "c": 2.992}, "sites": [["Ru", "2e", 0, 0.5, 0.5], ["Ga", "1a", 0, 0, 0], ["Al", "1c", 0.5, 0.5, 0]], "relaxed_in": "r²SCAN", "starting_structure": "a calculated one from the Alexandria database"}, "values": {"unscreened_plasma_energy_of_free_electrons_eV": 7.28, "least_unscreened_plasma_energy_over_polarisations_eV": 7.15, "polarisation_of_plasmon_and_onset": "none, as they are those of the mean ε", "lowest_plasmon_eV": 2.08, "interband_onset_eV": null, "width_of_clear_window_above_plasmon_eV": 0.0, "reflectance_percent": {"450 nm": 40, "550 nm": 23, "633 nm": 47, "650 nm": 57}, "permittivity_at_633_nm": {"ε1": -2.4, "ε2": 3.5}, "dip_in_reflectance": {"wavelength_nm": 570, "reflectance_percent": 22}, "interband_ε2": {"0.5 eV": 54, "0.75 eV": 12, "1 eV": 5.1, "1.25 eV": 2.8, "1.5 eV": 1.8, "2 eV": 2.9, "3 eV": 12, "5 eV": 5.6}, "plasmonic_quality_−ε1/ε2_at_633_nm": 0.7, "colour_CIELAB": {"L*": 60, "a*": 18, "b*": -15, "C*": 24}, "sunlight_absorbed_by_an_opaque_piece_percent": 33, "daylight_through_a_10_nm_film_percent": 59, "width_of_hyperbolic_range_eV": 0.0, "absorption_of_a_small_sphere_in_water_um2_per_um3": {"400 to 700 nm": 24, "700 to 1350 nm": 3.8}, "mean_interband_ε2_from_800_to_2500_nm": 9.9}, "ground_state": {"method": "r²SCAN", "program": "dft", "energy_above_hull_meV_per_atom": 0, "magnetic_order": "none"}, "notes_on_the_results": {"notes": ["The free electrons' plasma energy is 7.28 eV (7.3 across c and 7.2 along c). With the transitions between bands, the lowest plasmon lies at 2.08 eV, where the mean ε₁ rises through zero and ε₂, with the free electrons' part, is 3.8. With such a loss a zero counts only if its width is under a fifth of its energy, and this one's width is 0.38 eV. By axis, the lowest plasmons are: 2.07 eV across c and 2.10 eV along c.", "Up to 8 eV, the mean ε₂ of the transitions between bands has local peaks of 12 at 2.9 eV, 12 at 4.0 eV and 11 at 7.0 eV. It is already over 1 at 0.3 eV, the lowest energy that is looked at, so no onset is given. It is over 1 at the plasmon, so no clear window, in which it would stay under 1, opens there.", "At 633 nm, depending on the polarisation, it reflects 45% across c and 50% along c, a contrast of 4 points by the unrounded values.", "Between 0.5 and 5 eV, a small sphere of it in water absorbs with its most prominent peak at 1.90 eV, where its cross-section for each volume is 62 μm² per μm³ and ε is −3.6 + 3.2i for the polarisation that absorbs most. By 5 eV that cross-section has risen further, to 82. The sphere's plasmon needs ε₁ near −3.5 and a small ε₂."]}, "run_times": {"this_property": ["r²SCAN single point with independent-particle optics (4 atoms, 1,000 k-points, 53 bands, k·p interpolation between the k-points): 38 s on 4 vCPUs (AMD EPYC)."]}}